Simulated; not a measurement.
{"formula": "Y11Ni4Zn9", "space_group": "Cmmm", "property": "orbital make-up of the electronic states", "method": {"name": "r²SCAN, with Löwdin's projections of the states", "program": "our DFT code", "known_error": "In our tests on 61 crystals, our DFT code and VASP agreed within 0.05 eV on a centre and 1 point on a share nine times in ten, but another choice of orbitals often changes a share by 10 to 60% of itself, and typically moves a centre by 0.1 eV, or by 0.3 for an early metal's d and 0.7 for a metal's p."}, "notes": ["Our DFT code projects the states on free atoms' orbitals, made orthogonal by Löwdin's method, and our own script averages over energy, so counts and shares are approximate.", "A shell's centre is the mean energy of the middle 80% of its filled states, over all its element's atoms, and its marks are the means around their 10% and 90% points. Its count includes its share of the bonds, so a formally empty shell has one too.", "In our tests against measurement (in arXiv:1505.05245 and arXiv:2007.11150), r²SCAN put the d states of Zn and Cd 1.6 to 3.2 eV too high.", "Energies are from the Fermi level, and states are counted down to −12 eV, or −17 for Y 4d and Zn 3d. A shell may have gaps between its marks, so its centre is a mean and needn't be a level. Weight in a distant band can pull a mark far out, and the centre too.", "Densities of states are of both spins, and are converged to about 5%, except beside narrow peaks and in dips. Those at the Fermi level are averaged over about 0.1 eV, so beside a steep edge they take in its tail.", "The rest of the states lies in shells that aren't named, such as most elements' outer s, or in no orbital, as between the atoms. Most metals' empty p shells aren't projected on, so their neighbours' counts and shares take in part of that weight.", "The d shell of Y is wide enough to take in part of the neighbours' states, so its weight in the filled states and at the Fermi level can be too high."], "values": {"filled_shells": {"Y 4d": {"electrons_per_atom": 2.5, "centre_eV": -1.76, "lower_mark_eV": -4.4, "upper_mark_eV": -0.3}, "Ni 3d": {"electrons_per_atom": 8.9, "centre_eV": -1.96, "lower_mark_eV": -2.5, "upper_mark_eV": -1.3}, "Zn 3d": {"electrons_per_atom": 9.9, "centre_eV": -7.08, "lower_mark_eV": -7.2, "upper_mark_eV": -6.9}}, "states_at_the_fermi_level_per_eV_per_atom": 0.69, "mean_states_per_eV_per_atom_in_ranges_from_the_fermi_level": {"−1.5 to 0 eV": 0.69, "−0.3 to 0 eV": 0.74, "0 to 0.3 eV": 0.64, "0 to 1.5 eV": 0.59}, "shares_at_the_fermi_level_percent": {"Y 4d": 61, "Ni 3d": 7, "Zn 3d": 1, "the rest": 32}, "states_at_the_fermi_level_per_eV_per_atom_of_its_element": {"Y 4d": 0.92, "Ni 3d": 0.28, "Zn 3d": 0.01}}, "structure": {"cell": {"a": 13.82, "b": 20.715, "c": 3.506}, "sites": [["Y", "2a", 0, 0, 0], ["Y", "4g", 0.3041, 0, 0], ["Y", "4i", 0, 0.1687, 0], ["Y", "4i", 0, 0.3727, 0], ["Y", "8p", 0.2432, 0.1699, 0], ["Ni", "8q", 0.1525, 0.3991, 0.5], ["Zn", "2c", 0.5, 0, 0.5], ["Zn", "8q", 0.1005, 0.2683, 0.5], ["Zn", "8q", 0.148, 0.0693, 0.5]], "relaxed_in": "r²SCAN", "starting_structure": "a calculated one from the Alexandria database"}, "ground_state": {"method": "r²SCAN", "program": "our DFT code", "energy_above_hull_meV_per_atom": 15, "magnetic_order": "none"}, "notes_on_the_results": {"notes": ["Within 1.5 eV of the Fermi level the density of states, per eV and atom and averaged over about 0.1 eV, is highest (0.78) at −0.60 eV. Within 1.5 eV of the Fermi level it is lowest (0.50) at +0.75 eV."]}, "run_times": {"this_property": ["Our DFT code, r²SCAN single point with density of states (24 atoms, 90 k-points, 684-point k-mesh for the density of states): 74 s on 16 vCPUs (AMD EPYC)."]}}